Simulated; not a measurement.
{"formula": "Ba2Pt4AgBi3", "space_group": "P-4m2", "property": "electric field gradients and quadrupole couplings", "method": {"name": "r²SCAN+rVV10", "program": "dft", "known_error": "These runs use's own PAW data, which differ from the ground state's."}, "notes": ["Spin–orbit coupling is left out, which can move the gradients at and beside Pt and Bi. In our tests it moved some heavy elements' by next to nothing, and Bi's in Bi₂Se₃ by over half."], "caution": "Some of these results are doubtful; see the notes after them.", "structure": {"cell": {"a": 4.841, "c": 10.692}, "sites": [["Ba", "2g", 0, 0.5, 0.2522], ["Pt", "1a", 0, 0, 0], ["Pt", "1b", 0.5, 0.5, 0], ["Pt", "2g", 0, 0.5, 0.6212], ["Ag", "1c", 0.5, 0.5, 0.5], ["Bi", "1d", 0, 0, 0.5], ["Bi", "2g", 0, 0.5, 0.8754]], "relaxed_in": "r²SCAN+rVV10", "starting_structure": "a calculated one from the Alexandria database"}, "values": {"sites": {"Ba": {"Vzz_1e21_V_per_m2": -1.42, "asymmetry": 0.28, "isotope": "137Ba", "quadrupole_coupling_size_MHz": 8.08, "highest_NQR_line_MHz": 4.09}, "Pt1": {"Vzz_1e21_V_per_m2": 6.45, "asymmetry": 0.0}, "Pt2": {"Vzz_1e21_V_per_m2": 4.64, "asymmetry": 0.0}, "Pt3": {"Vzz_1e21_V_per_m2": 11.7, "asymmetry": 0.6}, "Ag": {"Vzz_1e21_V_per_m2": 5.1, "asymmetry": 0.0}, "Bi1": {"Vzz_1e21_V_per_m2": -12.1, "asymmetry": 0.0, "Vzz_axis": "along c", "isotope": "209Bi", "quadrupole_coupling_size_MHz": 123, "highest_NQR_line_MHz": 20.5}, "Bi2": {"Vzz_1e21_V_per_m2": 1.55, "asymmetry": 0.69, "Vzz_axis": "at right angles to c", "isotope": "209Bi", "quadrupole_coupling_size_MHz": 15.8, "highest_NQR_line_MHz": 2.53}}}, "ground_state": {"method": "r²SCAN+rVV10", "program": "dft", "energy_above_hull_meV_per_atom": 51, "magnetic_order": "none"}, "notes_on_the_results": {"notes": ["The gradients are for atoms at rest. Vzz is the tensor's principal value of largest size. A coupling is the size of eQVzz/h, for the isotope's tabulated quadrupole moment Q (Stone, IAEA, INDC(NDS)-0833, 2021, and for Bi arXiv:2503.19488). A site's number counts its element's sites in the structure's order.", "At Bi2, a coarser mesh of k-points changes the gradient by 18%.", "By Löwdin's projections in the DFT code, Bi1's p orbital along the axis of Vzz holds 1.16 electrons, and the two across it 1.15 each on average; Bi2's p orbital along the axis of Vzz holds 1.10 electrons, and the two across it 1.10 each on average. These counts move charge from anions to cations, so they compare only between sites with like neighbours, and to about 0.03 electron. In our tests an imbalance of under 0.2 electron followed the gradient poorly.", "The gradient at Pt1, Pt2 and Pt3 is what is left of large parts that cancel.", "At Ba, Pt1, Pt2, Pt3 and Ag, a coarser mesh of k-points may change the gradient by up to a quarter, or by 0.04 × 10²¹ V/m² where it is small.", "We haven't compared a gradient at Pt1, Pt2 and Pt3 with measurement, so the known error doesn't cover it."]}, "run_times": {"this_property": ["r²SCAN+rVV10 single point with electric field gradients (10 atoms, 1,568 k-points): 5.6 min on 4 vCPUs (Intel Xeon).", "r²SCAN+rVV10 single point with electric field gradients on a coarser k-mesh as a check (10 atoms, 726 k-points): 84 s on 4 vCPUs (Intel Xeon).", "r²SCAN+rVV10 single point (10 atoms, 384 k-points): 74 s on 4 vCPUs (Intel Xeon).", "Together these used 33 vCPU-minutes."]}}